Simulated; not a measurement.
{"formula": "Sc4N2Te3", "space_group": "Pnma", "property": "orbital make-up of the electronic states", "method": {"name": "r²SCAN, with Löwdin's projections of the states", "program": "our DFT code", "known_error": "In our tests on 61 crystals, our DFT code and VASP agreed within 0.05 eV on a centre and 1 point on a share nine times in ten, but another choice of orbitals often changes a share by 10 to 60% of itself, and typically moves a centre by 0.1 eV, or by 0.3 for an early metal's d and 0.7 for a metal's p."}, "notes": ["Our DFT code projects the states on free atoms' orbitals, made orthogonal by Löwdin's method, and our own script averages over energy, so counts and shares are approximate.", "A shell's centre is the mean energy of the middle 80% of its filled states, over all its element's atoms, and its marks are the means around their 10% and 90% points. Its count includes its share of the bonds, so a formally empty shell has one too.", "What a shell has below the lowest energy that is counted, as in the 2s bands of N, O and F, is left out, so its count can be short.", "Energies are from the valence-band top, and states are counted down to −12 eV, or −17 for Te 5s. A shell may have gaps between its marks, so its centre is a mean and needn't be a level. Weight in a distant band can pull a mark far out, and the centre too.", "The shares of the highest filled and the lowest empty state are means over any states that are degenerate with them. Those within 0.3 eV can differ, since a flatter band nearby can outweigh that state.", "The rest of the states lies in shells that aren't named, such as most elements' outer s, or in no orbital, as between the atoms. Most metals' empty p shells aren't projected on, so their neighbours' counts and shares take in part of that weight.", "The d shell of Sc is wide enough to take in part of the neighbours' states, so its weight in the filled states can be too high.", "These states are calculated without spin–orbit coupling, which would split Te 5p.", "The remaining notes are on the crystal's structure and ground state.", "The gap in r²SCAN is typically 20 to 30% too narrow, by our tests."], "structure": {"cell": {"a": 6.838, "b": 11.243, "c": 10.615}, "sites": [["Sc", "4c", 0.0783, 0.25, 0.1258], ["Sc", "4c", 0.3219, 0.25, 0.606], ["Sc", "8d", 0.1904, 0.0195, 0.9305], ["N", "8d", 0.0425, 0.6247, 0.0015], ["Te", "4c", 0.3924, 0.25, 0.8697], ["Te", "8d", 0.0888, 0.5705, 0.6745]], "relaxed_in": "r²SCAN", "starting_structure": "a calculated one from the Materials Project"}, "values": {"filled_shells": {"Sc 3d": {"electrons_per_atom": 1.5, "centre_eV": -2.75, "lower_mark_eV": -5.3, "upper_mark_eV": -1.1}, "N 2p": {"electrons_per_atom": 4.2, "centre_eV": -3.11, "lower_mark_eV": -4.2, "upper_mark_eV": -1.9}, "Te 5s": {"electrons_per_atom": 1.8, "centre_eV": -10.69, "lower_mark_eV": -11.2, "upper_mark_eV": -9.5}, "Te 5p": {"electrons_per_atom": 4.8, "centre_eV": -2.22, "lower_mark_eV": -4.0, "upper_mark_eV": -0.7}}, "shares_within_0.3_eV_of_the_valence_band_top_percent": {"Te 5p": 78, "Sc 3d": 11, "N 2p": 8, "the rest": 3}, "shares_within_0.3_eV_of_the_conduction_band_bottom_percent": {"Sc 3d": 83, "Te 5p": 4, "N 2p": 2, "the rest": 11}, "shares_of_the_highest_filled_state_percent": {"Te 5p": 82, "N 2p": 9, "Sc 3d": 7, "the rest": 2}, "shares_of_the_lowest_empty_state_percent": {"Sc 3d": 80, "Te 5p": 4, "N 2p": 3, "the rest": 13}}, "ground_state": {"method": "r²SCAN", "program": "our DFT code", "energy_above_hull_meV_per_atom": 113, "magnetic_order": "none"}, "run_times": {"this_property": ["Our DFT code, r²SCAN single point with density of states (36 atoms, 36 k-points, 240-point k-mesh for the density of states): 8.1 min on 16 vCPUs (Intel Xeon)."]}}